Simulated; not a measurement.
{"formula": "BaSrSiS4", "space_group": "P2_1/m", "property": "surface energy and band edges", "of": {"face": "(0 1 0)", "termination": "half a plane of S, with BaSrSiS2 at 1.67 Å beneath it as cut"}, "method": {"name": "r²SCAN+rVV10 on a slab, with HSE06 for the band edges that are marked so", "program": "dft", "known_error": "In our tests on ten faces, ionisation energies were on average 0.4 eV off in HSE06 and 0.8 in r²SCAN, and up to 1.1 and 1.7 too low (MgO), and seven faces' affinities 0.3 and 0.4 eV off on average, and up to 0.9 and 1.2; the surface energy is untested."}, "notes": ["The band edges are the crystal's own, and leave out the face's states in the gap.", "The cut leaves half of one plane on each side, and a face that ends in a whole plane can have very different values.", "The cut breaks 7.5 Ba–S (3.19 to 3.44 Å) and 7.5 Sr–S (3.03 to 3.50 Å) bonds per nm², for the two new faces together.", "The slab is bare and stoichiometric. A learned potential (PET-OMat) chose its cut and starting positions, from which r²SCAN+rVV10 relaxed it, with its middle held. A reconstruction may have been missed.", "The remaining notes are on the crystal's structure and ground state.", "The gap in r²SCAN+rVV10 is typically 20 to 30% too narrow, by our tests."], "structure": {"cell": {"a": 6.552, "b": 6.684, "c": 8.597, "beta": 108.87}, "sites": [["Ba", "2e", 0.2116, 0.25, 0.4226], ["Sr", "2e", 0.283, 0.25, 0.9544], ["Si", "2e", 0.7088, 0.25, 0.7994], ["S", "2e", 0.8799, 0.25, 0.0546], ["S", "2e", 0.908, 0.25, 0.6467], ["S", "4f", 0.5006, 0.4998, 0.2562]], "relaxed_in": "r²SCAN+rVV10", "starting_structure": "a calculated one from the Alexandria database", "slab": {"atoms": 42, "thickness_A": 20.1, "surface_cell": {"a": 6.55, "b": 8.6, "gamma": 71.1}}}, "values": {"surface_energy_J_per_m2": 0.52, "ionisation_energy_eV": 6.21, "electron_affinity_eV": 2.86, "ionisation_energy_hse06_eV": 6.58, "electron_affinity_hse06_eV": 2.62, "gap_at_face_eV": 3.16, "filled_surface_states_above_valence_top_eV": 0.18, "tensile_surface_stress_averaged_over_directions_N_per_m": 0.1, "outer_atoms_move_out_from_slab_middle_A": {"S": -0.1}}, "ground_state": {"method": "r²SCAN+rVV10", "program": "dft", "energy_above_hull_meV_per_atom": 0, "magnetic_order": "none"}, "run_times": {"this_property": ["The learned potential PET-OMat, first guess at the structure, which DFT may not use (14 atoms): 8 s on 4 vCPUs (Intel Xeon).", "The learned potential PET-OMat, screening and relaxations of candidate slabs, 3 runs (at most 128 atoms): from 68 s (1 face) to 5.0 min (13 faces) on 16 vCPUs (AMD EPYC), summing to 7.3 min.", "r²SCAN+rVV10 relaxation in a fixed cell, 2 runs (28 atoms, 6 k-points, cell with vacuum, 5 steps): 3 to 4 s each on one H100 GPU.", "r²SCAN+rVV10 relaxation in a fixed cell (28 atoms, 9 k-points, cell with vacuum, 6 steps): 10 s on 16 vCPUs (AMD EPYC).", "r²SCAN+rVV10 single point, 5 runs: from 10 s (14 atoms, 36 k-points) to 68 s (28 atoms, 12 k-points, cell with vacuum) on 4 vCPUs, summing to 2.0 min.", "r²SCAN+rVV10 single point (28 atoms, 12 k-points, cell with vacuum): 7 s on 16 vCPUs (AMD EPYC).", "r²SCAN+rVV10 relaxation in a fixed cell, 3 runs (42 atoms, cell with vacuum): from 18 s (9 k-points, 4 steps) to 24 s (6 k-points, 5 steps) on 16 vCPUs, summing to 63 s.", "r²SCAN+rVV10 single point, 4 runs (cell with vacuum): from 5 s (28 atoms, 4 k-points) to 18 s (42 atoms, 12 k-points) on 16 vCPUs (AMD EPYC), summing to 56 s.", "r²SCAN+rVV10 single point, 2 runs (28 atoms, 4 k-points, cell with vacuum): 11 to 12 s each on 4 vCPUs (AMD EPYC).", "r²SCAN+rVV10 single point with band energies, 3 runs (42 atoms, cell with vacuum): from 37 s (12 k-points, bands at 16 k-points) to 1.8 min (9 k-points, bands at 16 k-points) on 16 vCPUs, summing to 3.1 min.", "r²SCAN+rVV10 single point with band energies, 2 runs (14 atoms, bands at 1 k-point): 9 s (20 k-points) and 9 s (24 k-points) on 4 vCPUs (AMD EPYC).", "HSE06 single point with band energies (14 atoms, 20 k-points, bands at 2 k-points): 9 s on 16 vCPUs (AMD EPYC).", "HSE06 single point, 3 runs (28 atoms, 4 k-points, cell with vacuum): 25 to 26 s each on 16 vCPUs, summing to 77 s.", "Together these used 4.0 vCPU-hours and 8 s of an H100.", "These runs were for 3 cuts of its faces together."]}}